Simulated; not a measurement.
{"formula": "Na3Ni2OsO6", "space_group": "C2/m", "property": "refractive index and optical absorption", "method": {"name": "r²SCAN+U by independent particles, moved to HSE06's gap, without excitons, local fields, phonons or spin–orbit coupling", "program": "dft", "known_error": "We have no test on magnets, and in our tests on 54 other crystals with direct gaps over 1.2 eV, it missed the refractive index measured below the gap by 3% on average."}, "notes": ["In a magnet one shift for all transitions is crude, and those within an ion's own shell, which colour many such crystals, are missing. If p, d or f levels of Os form a band edge, spin–orbit coupling mixes them, which can brighten a weak or forbidden transition, though not one that parity forbids, and can shrink the spread between polarisations.", "Spin–orbit coupling, which is left out, may change the gap and this spectrum.", "The onsets share the error of HSE06's gap. In our tests on 44 magnetic insulators of 3d metals, HSE06 missed the measured gap, mostly an edge of absorption, by 0.7 eV on average, and was usually too wide.", "The remaining notes are on the crystal's structure and ground state.", "The magnetic orders were compared without spin–orbit coupling, which is strong on Os, and can change which is lowest.", "r²SCAN+U can choose the wrong magnetic order, or give one to a crystal that really has none."], "caution": "Some of these results are doubtful; see the notes after them.", "values": {"refractive_index_at_long_wavelengths": 2.08, "electronic_permittivity": 4.32, "refractive_index_at_589_nm": 2.18, "refractive_index_at_589_nm_by_polarisation": {"perpendicular to the ab plane": 2.01, "along b": 2.25, "along a": 2.27}, "birefringence_at_long_wavelengths": 0.201, "birefringence_at_589_nm": 0.254, "abbe_number": null, "onset_of_direct_absorption_at_1_per_μm_eV": 3.08, "onset_above_band_gap_eV": 0.6, "onset_of_direct_absorption_at_10_per_μm_eV": 3.22, "direct_absorption_at_589_nm_per_μm": 0, "efficiency_of_an_ideal_solar_cell_0.5_μm_thick_by_direct_absorption_percent": 5.7}, "structure": {"cell": {"a": 5.292, "b": 9.161, "c": 5.538, "beta": 108.59}, "sites": [["Na", "2a", 0, 0, 0], ["Na", "4g", 0, 0.3269, 0], ["Ni", "4h", 0, 0.1663, 0.5], ["Os", "2d", 0, 0.5, 0.5], ["O", "4i", 0.2516, 0, 0.7031], ["O", "8j", 0.2262, 0.3415, 0.7032]], "relaxed_in": "r²SCAN+U (U = 2.4 eV on Ni)", "starting_structure": "a calculated one from the Open Quantum Materials Database"}, "ground_state": {"method": "r²SCAN+U", "program": "dft", "energy_above_hull_meV_per_atom": 0, "magnetic_order": "antiferromagnetic", "kind_of_order_is_decided_in_this_method": false}, "notes_on_the_results": {"notes": ["Every transition is moved up by 1.23 eV, which makes the least direct gap 2.57 eV, as in HSE06. The band gap in HSE06 is 2.48 eV, and without phonons nothing is absorbed between the two.", "The transition across r²SCAN+U's least direct gap is weak: its Kane energy 2|p|²/m is 0.01 eV, as a mean over polarisations. No transition at that point up to 3.0 eV higher has a mean Kane energy of 1 eV.", "Direct absorption that is under 1 per μm, but can still matter in a thick piece, begins at the least direct gap of 2.57 eV.", "Some polarisation reaches 1 per μm at 2.78 eV, and at 3.17 eV all of them do, a spread of 0.39 eV. The first polarisation lies nearly perpendicular to the bc plane and the last along b, 90° apart. In between, the strongest absorption falls back to 1.0 per μm, at 2.97 eV.", "Up to 10 eV, the mean ε₂, smoothed by 0.1 eV, has peaks of 3.4 at 3.5 eV, 3.4 at 5.0 eV and 6.1 at 8.6 eV.", "The mean index rises by 0.1122 from 656 to 486 nm, for an Abbe number of 10.5, which doesn't count, since the crystal absorbs at or near those wavelengths.", "Sunlight (AM1.5G) offers 6.4 mA/cm² above the band gap of 2.48 eV, of which a film 500 nm thick on a mirror, with no reflection at its front, absorbs 2.8 by direct transitions. With only the radiative loss of a perfect absorber with that gap, a film's efficiency would be 5.7%.", "HSE06 can hold up moments and open a false gap in a compound of a 4d or 5d metal that is really a metal, as many ruthenates and molybdates are.", "The remaining notes are on the crystal's structure and ground state.", "The magnetic order is undecided, since the lowest states are too close to rank with confidence.", "The gap depends on the order: in r²SCAN+U and on the same k-points, another state, with a net moment of 1.0 μB per formula unit, has a gap that is 0.10 eV narrower.", "The crystal has moments on Os, which has no U, and in our tests on such compounds the gap in r²SCAN+U was typically a third of HSE06's."]}, "run_times": {"this_property": ["HSE06 single point with band energies (24 atoms, 30 k-points, bands at 7 k-points, spin-polarised): 51 s on 16 vCPUs (AMD EPYC).", "r²SCAN+U single point with independent-particle optics (24 atoms, 144 k-points, 206 bands, k·p interpolation between the k-points, spin-polarised): 82 s on 16 vCPUs (AMD EPYC).", "r²SCAN+U single point with independent-particle optics (24 atoms, 144 k-points, 1 k-point for the optics, 60 empty bands, spin-polarised): 30 s on 16 vCPUs (AMD EPYC).", "Together these used 43 vCPU-minutes."]}}